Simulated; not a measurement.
{"formula": "ZnPdP2O7", "space_group": "Imma", "property": "effective masses", "method": {"name": "r²SCAN without spin–orbit coupling or phonons, as the bare bands' conductivity masses, averaged over each edge's carriers at 300 K", "program": "The DFT code and BoltzTraP2 26.3.1"}, "notes": ["A carrier's mass is the harmonic mean over directions.", "The distance to the next band is the least at one k-point, among the states within 0.1 eV of the edge.", "Values are capped at 50 mₑ. A heavier mass is only rough, and the interpolation's noise can make it far too light.", "Coordinates of k are in the reciprocal axes of the conventional cell.", "The remaining notes are on the crystal's structure and ground state.", "The gap of an oxide of Zn, Cd, In or tetravalent Sn in r²SCAN is often half the real one."], "caution": "Some of these results are doubtful; see the notes after them.", "values": {"electron_mass_mₑ": 2.2, "electron_masses_by_direction_mₑ": {"along c": 1.0, "along a": 2.7, "along b": "over 50"}, "electron_density_of_states_mass_mₑ": 4.8, "effective_density_of_conduction_states_at_300_K_per_cm3": 2.6e+20, "conduction_bottom_at": "zone-boundary point k = (0, 0.5, 0.5)", "distance_to_the_next_conduction_band_eV": 0.34, "hole_mass_mₑ": 0.85, "hole_masses_by_direction_mₑ": {"along a": 0.29, "along c": 11, "along b": 36}, "hole_density_of_states_mass_mₑ": 3.0, "effective_density_of_valence_states_at_300_K_per_cm3": 1.3e+20, "valence_top_at": "Γ", "distance_to_the_next_valence_band_eV": 1.21}, "structure": {"cell": {"a": 5.778, "b": 12.225, "c": 6.86}, "sites": [["Zn", "4a", 0, 0, 0], ["Pd", "4c", 0.25, 0.25, 0.25], ["P", "8h", 0, 0.1334, 0.5807], ["O", "4e", 0, 0.25, 0.688], ["O", "8h", 0, 0.0463, 0.7313], ["O", "16j", 0.2237, 0.1308, 0.4567]], "relaxed_in": "r²SCAN", "starting_structure": "a calculated one from the Materials Project"}, "ground_state": {"method": "r²SCAN", "program": "dft", "energy_above_hull_meV_per_atom": 30, "magnetic_order": "none"}, "notes_on_the_results": {"notes": ["Electrons, whose edge lies at the zone-boundary point k = (0, 0.5, 0.5): 1.01 mₑ along c, 2.67 along a and 110 along b, with a harmonic mean of 2.18. Their density-of-states mass, with all bands and valleys, is 4.78 mₑ. At the edge's own wavevector, the next band lies 0.58 eV higher. Among the states within 0.1 eV of the edge, that vertical distance falls to about 0.34 eV.", "The gap of these bands, 0.46 eV, is well under HSE06's with spin–orbit coupling, 2.07, so a light band's mass is probably too light.", "The remaining notes are on the crystal's structure and ground state.", "The crystal's relaxation began in space group Pnma with 44 atoms in the primitive cell, and ended within 0.03 Å of the higher symmetry of space group Imma."], "on_the_method": {"known_error": "These bands' gap is far from HSE06's, which our tests don't cover, and a light band's mass can then be off by a factor of two or more."}}, "run_times": {"this_property": ["r²SCAN single point with band energies, 6 runs (22 atoms, 120 k-points): from 8 s (bands at 48 k-points) to 21 s (bands at 234 k-points) on 16 vCPUs, summing to 89 s.", "r²SCAN single point with band energies (22 atoms, 120 k-points, bands at 1 k-point): 18 s on 4 vCPUs (Intel Xeon).", "BoltzTraP2, band interpolation and Boltzmann transport (22 atoms, 3 bands, 743 irreducible k-points): 26 s on 4 vCPUs (AMD EPYC).", "Together these used 27 vCPU-minutes."]}}